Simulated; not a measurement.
{"formula": "Sr3Al2O6", "space_group": "I4/mmm", "property": "band gap under pressure", "method": {"name": "r²SCAN, from cells of slightly less and more volume with the shape and atoms relaxed, at 0 K", "program": "dft", "known_error": "In our tests of r²SCAN on nine mostly stiff crystals without moments, the gap's dE/d ln V was on average 1.0 eV from the measured one and its dE/dP 7 meV per GPa, though a soft crystal's error per GPa can be many times that."}, "notes": ["The remaining notes are on the crystal's structure and ground state.", "The gap in r²SCAN is typically 20 to 30% too narrow, by our tests."], "caution": "Some of these results are doubtful; see the notes after them.", "structure": {"cell": {"a": 3.75, "c": 20.174}, "sites": [["Sr", "2a", 0, 0, 0], ["Sr", "4e", 0, 0, 0.1826], ["Al", "4e", 0, 0, 0.396], ["O", "4e", 0, 0, 0.307], ["O", "8g", 0, 0.5, 0.0858]], "relaxed_in": "r²SCAN", "starting_structure": "a calculated one from the Alexandria database"}, "values": {"gap_slope_with_pressure_meV_per_GPa": 27.7, "gap_slope_with_log_volume_eV": -3.69, "least_direct_gap_slope_with_log_volume_eV": 0.24, "hydrostatic_bulk_modulus_GPa": 133}, "ground_state": {"method": "r²SCAN", "program": "dft", "energy_above_hull_meV_per_atom": 43, "band_gap_eV": 2.64, "magnetic_order": "none"}, "notes_on_the_results": {"notes": ["With 2% less and more volume (steps of 0.02 in ln V), and the shape and atoms relaxed, the pressure changes by +2.79 and −2.54 GPa, which is a bulk modulus of 133 GPa. Each 1% of volume changes a by 0.30% and c by 0.39%.", "The r²SCAN gap changes by +74 meV when squeezed and by −73 meV when stretched, so dE/d ln V is −3.69 eV and dE/dP is 27.7 meV per GPa.", "The least direct gap changes by −4 meV when squeezed and by +6 meV when stretched, so its dE/d ln V is 0.24 eV and its dE/dP is −1.8 meV per GPa.", "A slope of under 1 eV in the volume is within the method's error, so even its sign is unsure."]}, "run_times": {"this_property": ["r²SCAN relaxation in a fixed cell, 2 runs (11 atoms, 256 k-points, 4 steps): 14 to 15 s each on 4 vCPUs (AMD EPYC).", "r²SCAN relaxation in a fixed cell, 3 runs (11 atoms, 256 k-points): from 5 s (2 steps) to 11 s (5 steps) on 16 vCPUs (AMD EPYC), summing to 25 s.", "r²SCAN single point with band energies, 3 runs (11 atoms, 72 k-points, bands at 29 k-points): 6 to 8 s each on 4 vCPUs (AMD EPYC), summing to 21 s.", "Together these used 10 vCPU-minutes."]}}